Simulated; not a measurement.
{"formula": "Sc2FeCu", "space_group": "P4/mmm", "property": "magnetic moments under pressure", "method": {"name": "r²SCAN, from cells of slightly less and more volume with the shape and atoms relaxed, at 0 K", "program": "dft", "known_error": "In our tests of r²SCAN on three strongly magnetic metals, the net moment's fall with pressure was within 12% of the measured one in two of them, but three times too small in YFe₂, and in 29 crystals whose d ln m/d ln V was 1 or more, another meta-GGA found no magnetic order in half, and typically differed by a factor of two in the rest."}, "notes": ["The remaining notes are on the crystal's structure and ground state.", "r²SCAN puts the magnetic metals Cr, Fe and Co too low in energy beside many of their compounds, so one that has been made can seem unstable, most of all where that element is among its competing phases.", "r²SCAN can give a metal moments that are too large, or that the real one lacks, and can choose the wrong order."], "caution": "Some of these results are doubtful; see the notes after them.", "values": {"log_moment_slope_with_log_volume": 1.5, "hydrostatic_bulk_modulus_GPa": 79.9}, "structure": {"cell": {"a": 3.194, "c": 6.588}, "sites": [["Sc", "2g", 0, 0, 0.2446], ["Fe", "1c", 0.5, 0.5, 0], ["Cu", "1d", 0.5, 0.5, 0.5]], "relaxed_in": "r²SCAN", "starting_structure": "a calculated one from the Alexandria database"}, "ground_state": {"method": "r²SCAN", "program": "dft", "energy_above_hull_meV_per_atom": 112, "magnetic_order": "ferromagnetic"}, "notes_on_the_results": {"notes": ["With 2% less and more volume (steps of 0.02 in ln V), and the shape and atoms relaxed, in the same magnetic order, the pressure changes by +1.62 and −1.57 GPa, which is a bulk modulus of 79.9 GPa. Each 1% of volume changes a by 0.26% and c by 0.48%.", "The integral of the spin density's size, which is 0.90 μB per atom, changes by −3.08% when squeezed and by +2.91% when stretched, so d ln m/d ln V is 1.50. The net moment changes by −0.064 and +0.045 μB per formula unit.", "Its elastic constants give a hydrostatic bulk modulus of 69.5 GPa instead, so the modulus and any slopes are rough."]}, "run_times": {"this_property": ["r²SCAN relaxation in a fixed cell, 7 runs (4 atoms, 3,150 k-points, spin-polarised): from 8 s (1 step) to 21 s (3 steps) on 16 vCPUs, summing to 1.8 min."]}}